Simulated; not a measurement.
{"material": "amorphous SiO₂/largely crystalline HfO₂ with an oxide layer of 75% Na and 25% In", "family": "dipole layers between amorphous silica and largely crystalline hafnia", "design": {"dopant": "In", "codopant": "Na", "share": 75}, "added_cations_1e14_per_cm2": {"In": 1.81, "Na": 5.44}, "method": "Learned potentials made this structure. NEP89 quenched the two films, and PET-MAD relaxed them, and then, with every mass set to 25 u, melted the middle of the stack at 5000 K, held it at 3200 K for 4.5 ps, cooled it to 1400 K in 9 ps and then to 100 K, and relaxed it. r²SCAN at 500 eV (PAW, Γ point, dipole correction) then relaxed it for up to 12 steps, towards 0.12 eV/Å. Atoms tagged 0 stayed where the potentials put them, and those tagged 2 moved as one body. The undoped stacks' and crystalline oxides' values were calculated beforehand in the DFT code, with the same PAW files. A threshold shift is the vacuum step of a blank, which is the same stack with a layer of HfO₂, less this stack's.", "check_against_measurements": "This method missed its check: for six elements, differences between mean shifts were 0.32 V off, where 0.25 was allowed and predicting no change gives 0.44. That supports a large change's direction, and not its size. The other quantities are unchecked. No measured shift was compared for In. No measured shift was compared for Na.", "limits": "There is no silicon channel, gate metal or fixed charge, and the layer was put at the interface by hand. The potentials have no explicit long-range electrostatics. PET-MAD's energies favour large dipoles more than r²SCAN's do, so it probably exaggerates differences between layers. The slab's free faces can set its gap. The melt's height is fixed by an assumed volume for each oxide, which the added thickness mostly repeats.", "note": "This is one small glass. Its step scatters from glass to glass by 0.6 to 1.2 V, depending on the layer, so only the mean of many is a prediction. A state's shares are as the DFT code divides it among the atoms, and another division would give other shares.", "zero_of_the_shifts": "The blank only adds HfO₂ to HfO₂, which should shift nothing, yet its vacuum step lies 0.26 ± 0.05 V from that of the stack with no layer, for an unknown cause. So the zero of these shifts is unsure by about that much, and those from the blank were mostly more negative than the measured ones.", "threshold_shift_of_all_cells_V": {"mean": -1.382, "standard_error": 0.087, "cells": 126, "mean_from_the_stack_with_no_layer": -1.115}, "r2SCAN": {"vacuum_step_hafnia_less_silica_eV": 0.131, "slab_gap_eV": 3.814, "highest_filled_state_shares": {"O": 0.95, "Si": 0.0, "Hf": 0.05, "In": 0.0, "Na": 0.0}, "lowest_empty_state_shares": {"O": 0.65, "Si": 0.17, "Hf": 0.06, "In": 0.05, "Na": 0.07}, "threshold_shift_V": -2.075, "largest_force_left_eV_per_angstrom": 0.075, "dopants": {"In": {"effective_coordination_number": 5.12, "oxygen_bond_angstrom": 2.099, "share_of_its_oxygens_on_Si": 0.0, "share_of_its_oxygens_on_Hf": 1.0}, "Na": {"effective_coordination_number": 4.26, "oxygen_bond_angstrom": 2.41, "share_of_its_oxygens_on_Si": 0.65, "share_of_its_oxygens_on_Hf": 0.7}}, "Si_O_Si_bridges": 42, "oxygens_on_one_Si": 12, "O_O_bonds": 0}, "structure_from_the_learned_potentials": {"cell_angstrom": [10.5, 10.5, 28.0], "elements": "O O O O O Si Si O Si Si Si Si O O O O O O Si O O O Si O Si Si O Si Si O O O O O O Si O O O O Si O O O O Si Si Si O O O Si Si Si O O O O O O O Si O O O Si O O Si Si O O Hf Hf O Hf Hf O Hf O O O O O Hf O O O O Hf O O Hf Hf Hf Hf Hf O Hf O O Hf Hf O O O O O O O O Hf O O Hf O Hf O O O O O Hf O O Hf O O O O O Hf O O O O Hf O Hf O O O Hf O O In O Na O Na Na Na O Na Na In O O", "tags": "11100010101011010011110001001100010111001110101101010011110111000111000021212112221112111112212111112221211122222222222121111112212221112112122211111111111111", "positions_angstrom": [[7.309, 0.951, 9.199], [1.005, 7.851, 9.511], [10.362, 7.316, 17.516], [3.056, 2.138, 5.219], [9.836, 2.84, 7.512], [6.588, 8.017, 8.468], [0.58, 8.374, 16.41], [6.633, 6.939, 7.264], [2.582, 8.199, 9.215], [5.746, 5.693, 6.776], [7.198, 2.138, 10.307], [9.728, 3.36, 5.957], [8.708, 9.805, 10.557], [2.022, 1.424, 13.985], [7.892, 8.933, 8.314], [3.321, 8.121, 10.674], [4.562, 0.267, 6.386], [6.863, 2.815, 7.452], [8.569, 4.74, 11.144], [1.651, 0.212, 11.674], [7.786, 9.564, 13.096], [6.227, 7.549, 9.921], [1.737, 2.535, 6.053], [1.404, 1.349, 7.129], [3.181, 6.99, 6.632], [0.642, 6.266, 9.927], [0.522, 5.616, 8.461], [4.098, 9.515, 7.253], [6.874, 8.208, 13.633], [6.539, 7.33, 12.328], [2.936, 9.624, 8.404], [5.341, 8.984, 8.142], [10.031, 4.957, 6.082], [4.103, 0.948, 12.253], [1.696, 6.51, 6.231], [0.577, 1.385, 11.346], [4.563, 5.875, 11.182], [3.156, 6.932, 13.159], [3.284, 7.019, 8.266], [5.412, 4.876, 8.138], [2.766, 0.384, 12.912], [0.418, 1.576, 9.711], [8.415, 3.216, 10.453], [1.871, 3.975, 6.821], [7.144, 1.218, 11.687], [6.883, 3.196, 5.857], [3.192, 6.709, 11.602], [1.608, 2.954, 13.596], [3.531, 8.483, 6.13], [2.903, 3.917, 13.801], [0.426, 2.668, 5.097], [6.078, 6.45, 11.09], [5.512, 3.273, 8.252], [0.095, 1.511, 8.084], [9.748, 5.747, 10.588], [8.675, 4.71, 12.72], [1.894, 5.913, 10.931], [0.45, 3.481, 14.546], [6.562, 4.777, 5.728], [2.982, 9.62, 13.865], [9.71, 0.937, 12.205], [8.398, 10.263, 9.023], [9.449, 0.382, 7.986], [4.343, 6.039, 6.052], [8.344, 2.953, 5.249], [8.35, 0.086, 11.948], [5.763, 2.833, 9.831], [7.106, 5.296, 10.704], [0.892, 5.282, 6.922], [4.426, 1.811, 6.01], [4.299, 2.592, 7.433], [5.72, 2.302, 5.162], [7.448, 1.995, 22.473], [7.356, 0.177, 18.29], [2.195, 0.852, 22.892], [9.912, 3.389, 16.292], [3.947, 2.002, 22.473], [5.705, 9.66, 19.215], [7.657, 4.746, 14.445], [2.192, 6.105, 22.9], [0.444, 3.255, 20.894], [9.195, 8.545, 22.842], [9.746, 8.619, 15.507], [7.734, 8.756, 17.649], [3.659, 8.727, 18.581], [5.699, 0.851, 22.896], [5.806, 1.748, 18.334], [0.747, 4.645, 17.126], [2.164, 9.799, 19.339], [7.394, 4.333, 18.481], [4.839, 2.168, 15.195], [0.442, 5.78, 21.086], [3.942, 7.255, 22.47], [3.78, 5.638, 18.009], [9.195, 9.913, 21.364], [3.615, 8.042, 14.943], [8.522, 7.287, 16.437], [2.375, 7.088, 18.355], [0.688, 0.58, 18.511], [7.597, 7.125, 14.602], [9.192, 6.103, 22.903], [0.444, 1.998, 22.473], [5.696, 9.916, 21.368], [5.79, 4.566, 13.747], [5.694, 6.107, 22.9], [3.816, 3.735, 17.198], [2.442, 1.662, 18.535], [3.873, 9.105, 16.674], [7.447, 0.53, 21.075], [5.694, 3.294, 22.848], [9.196, 3.29, 22.856], [2.194, 9.919, 21.364], [2.191, 8.546, 22.836], [0.444, 8.506, 20.883], [7.445, 7.252, 22.472], [0.444, 0.533, 21.078], [9.194, 4.662, 21.381], [7.454, 3.253, 20.894], [5.691, 8.548, 22.842], [4.93, 7.1, 18.655], [3.945, 8.507, 20.884], [9.016, 5.358, 15.859], [4.474, 4.15, 15.191], [2.344, 4.714, 19.278], [0.134, 1.678, 16.944], [0.615, 5.749, 18.679], [7.54, 6.214, 17.92], [7.449, 8.502, 20.886], [3.944, 5.78, 21.087], [8.32, 2.848, 17.635], [3.948, 0.533, 21.08], [5.695, 4.668, 21.378], [2.196, 3.293, 22.848], [5.535, 8.716, 14.308], [9.227, 0.063, 19.153], [1.036, 9.755, 17.06], [0.443, 7.254, 22.47], [6.379, 4.379, 16.369], [4.077, 2.641, 18.846], [9.193, 0.846, 22.894], [5.46, 4.489, 19.211], [7.446, 5.779, 21.086], [2.192, 4.666, 21.377], [3.946, 3.255, 20.891], [3.916, 6.077, 15.968], [6.64, 2.262, 16.22], [8.283, 2.913, 14.93], [9.443, 0.338, 15.293], [7.41, 0.4, 16.366], [4.761, 10.025, 10.661], [5.558, 0.461, 13.946], [2.864, 0.778, 16.074], [1.1, 2.788, 12.01], [1.376, 5.592, 14.873], [4.5, 3.294, 12.083], [6.791, 7.676, 19.115], [1.699, 7.665, 15.531], [9.294, 4.891, 19.274]]}, "structure_after_r2SCAN": {"cell_angstrom": [10.5, 10.5, 28.0], "elements": "O O O O O Si Si O Si Si Si Si O O O O O O Si O O O Si O Si Si O Si Si O O O O O O Si O O O O Si O O O O Si Si Si O O O Si Si Si O O O O O O O Si O O O Si O O Si Si O O Hf Hf O Hf Hf O Hf O O O O O Hf O O O O Hf O O Hf Hf Hf Hf Hf O Hf O O Hf Hf O O O O O O O O Hf O O Hf O Hf O O O O O Hf O O Hf O O O O O Hf O O O O Hf O Hf O O O Hf O O In O Na O Na Na Na O Na Na In O O", "tags": "11100010101011010011110001001100010111001110101101010011110111000111000021212112221112111112212111112221211122222222222121111112212221112112122211111111111111", "positions_angstrom": [[7.305, 0.956, 9.189], [0.986, 7.891, 9.447], [10.526, 7.613, 17.426], [3.056, 2.138, 5.219], [9.836, 2.84, 7.512], [6.588, 8.017, 8.468], [0.718, 8.661, 16.305], [6.633, 6.939, 7.264], [2.571, 8.208, 9.199], [5.746, 5.693, 6.776], [7.236, 2.178, 10.27], [9.728, 3.36, 5.957], [8.794, 9.877, 10.536], [2.142, 1.664, 13.869], [7.892, 8.933, 8.314], [3.303, 8.179, 10.648], [4.562, 0.267, 6.386], [6.863, 2.815, 7.452], [8.563, 4.801, 11.085], [1.786, 0.383, 11.59], [7.92, 9.665, 13.048], [6.205, 7.52, 9.894], [1.737, 2.535, 6.053], [1.404, 1.349, 7.129], [3.181, 6.99, 6.632], [0.619, 6.323, 9.904], [0.522, 5.616, 8.461], [4.098, 9.515, 7.253], [6.961, 8.361, 13.542], [6.648, 7.437, 12.264], [2.936, 9.624, 8.404], [5.341, 8.984, 8.142], [10.031, 4.957, 6.082], [4.224, 1.155, 12.155], [1.696, 6.51, 6.231], [0.666, 1.515, 11.301], [4.546, 5.96, 11.217], [3.115, 7.091, 13.14], [3.284, 7.019, 8.266], [5.412, 4.876, 8.138], [2.889, 0.603, 12.829], [0.44, 1.639, 9.676], [8.43, 3.286, 10.357], [1.871, 3.975, 6.821], [7.259, 1.308, 11.67], [6.883, 3.196, 5.857], [3.17, 6.793, 11.603], [1.73, 3.188, 13.452], [3.531, 8.483, 6.13], [3.033, 4.145, 13.608], [0.426, 2.668, 5.097], [6.079, 6.487, 11.127], [5.512, 3.273, 8.252], [0.095, 1.511, 8.084], [9.685, 5.859, 10.496], [8.766, 4.803, 12.641], [1.864, 6.0, 10.927], [0.588, 3.752, 14.393], [6.562, 4.777, 5.728], [3.088, 9.836, 13.762], [9.827, 1.036, 12.17], [8.397, 10.27, 9.017], [9.449, 0.382, 7.986], [4.343, 6.039, 6.052], [8.344, 2.953, 5.249], [8.468, 0.187, 11.917], [5.772, 2.832, 9.818], [7.054, 5.29, 10.723], [0.892, 5.282, 6.922], [4.426, 1.811, 6.01], [4.299, 2.592, 7.433], [5.72, 2.302, 5.162], [7.658, 2.377, 22.314], [7.544, 0.473, 18.133], [2.405, 1.234, 22.733], [10.086, 3.673, 16.156], [4.157, 2.384, 22.313], [5.898, 10.001, 19.056], [7.765, 4.992, 14.383], [2.402, 6.487, 22.741], [0.654, 3.637, 20.735], [9.405, 8.927, 22.682], [9.897, 8.866, 15.372], [7.929, 9.046, 17.516], [3.855, 9.048, 18.445], [5.909, 1.233, 22.736], [5.98, 2.096, 18.204], [0.942, 4.948, 16.96], [2.369, 10.141, 19.174], [7.616, 4.597, 18.422], [4.988, 2.459, 15.028], [0.652, 6.162, 20.926], [4.152, 7.637, 22.311], [4.022, 5.958, 17.858], [9.405, 10.295, 21.204], [3.731, 8.285, 14.874], [8.695, 7.535, 16.33], [2.597, 7.394, 18.209], [0.877, 0.893, 18.374], [7.682, 7.33, 14.55], [9.402, 6.485, 22.744], [0.654, 2.38, 22.314], [5.906, 10.298, 21.208], [5.915, 4.854, 13.578], [5.904, 6.489, 22.74], [4.012, 4.049, 17.038], [2.624, 1.998, 18.39], [4.022, 9.429, 16.53], [7.657, 0.912, 20.916], [5.904, 3.676, 22.688], [9.406, 3.672, 22.696], [2.404, 10.301, 21.205], [2.401, 8.928, 22.677], [0.654, 8.888, 20.724], [7.655, 7.634, 22.313], [0.654, 0.915, 20.918], [9.404, 5.044, 21.221], [7.664, 3.635, 20.735], [5.901, 8.93, 22.683], [5.15, 7.449, 18.474], [4.155, 8.889, 20.725], [9.204, 5.629, 15.723], [4.6, 4.435, 15.022], [2.586, 5.019, 19.113], [0.332, 1.979, 16.8], [0.845, 6.035, 18.513], [7.715, 6.475, 17.807], [7.659, 8.884, 20.726], [4.154, 6.162, 20.928], [8.49, 3.133, 17.511], [4.158, 0.915, 20.92], [5.905, 5.05, 21.218], [2.406, 3.675, 22.688], [5.614, 8.915, 14.146], [9.417, 0.394, 19.003], [1.166, 10.061, 16.913], [0.653, 7.636, 22.31], [6.529, 4.676, 16.179], [4.236, 2.987, 18.712], [9.403, 1.228, 22.734], [5.653, 4.845, 19.053], [7.657, 6.161, 20.927], [2.402, 5.048, 21.217], [4.156, 3.637, 20.731], [4.123, 6.376, 15.816], [6.76, 2.555, 16.114], [8.436, 3.17, 14.845], [9.628, 0.616, 15.19], [7.552, 0.692, 16.215], [4.628, 10.161, 10.554], [5.686, 0.664, 13.879], [3.025, 1.087, 15.966], [1.171, 2.954, 11.888], [1.432, 5.914, 14.629], [4.665, 3.457, 12.022], [7.004, 7.975, 18.996], [1.837, 7.914, 15.466], [9.511, 5.204, 19.124]]}, "run_times": ["melt and quench of 2 cells with the learned potential PET-MAD, 64 runs (158 atoms): 2,750 to 7,012 s each on 4 vCPUs (AMD EPYC, Intel Xeon).", "r²SCAN relaxation, 126 runs (158 atoms): 117 to 786 s each on 16 vCPUs (AMD EPYC, Intel Xeon).", "HSE06 single point, 4 runs (158 atoms): 365 to 646 s each on 16 vCPUs (AMD EPYC)."]}